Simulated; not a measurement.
{"formula": "MgCoP2O7", "space_group": "P-1", "property": "electric field gradients and quadrupole couplings", "method": {"name": "r²SCAN+U (U = 2.3 eV on Co)", "program": "dft", "known_error": "In our tests on 74 crystals, none a known magnet or with a U, 83 quadrupole couplings lay typically 10% from the measured ones, but small ones can be far off, and in four salts with nearly degenerate d orbitals Fe's Mössbauer splittings were mostly 1.6 to 3 times too large."}, "notes": ["The gradients are for atoms at rest. Vzz is the tensor's principal value of largest size. A coupling is the size of eQVzz/h, for the isotope's tabulated quadrupole moment Q (Stone, IAEA, INDC(NDS)-0833, 2021). A site's number counts its element's sites in the structure's order.", "The gradients are those of the magnetic state, whose order, uneven filling of the orbitals or slight distortion can give a site a gradient or an asymmetry that the structure's symmetry forbids. Where it makes a site's atoms differ, the largest is given. An NQR line leaves out the hyperfine field of that order, which would split it.", "The remaining notes are on the crystal's structure and ground state.", "In our tests on oxides, the gap in r²SCAN with a U missed measured ones by 0.5 eV on average, and was about as often too wide as too narrow.", "r²SCAN+U can choose the wrong magnetic order, or give one to a crystal that really has none."], "caution": "Some of these results are doubtful; see the notes after them.", "values": {"sites": {"Mg": {"Vzz_1e21_V_per_m2": -1.72, "asymmetry": 0.86, "isotope": "25Mg", "quadrupole_coupling_size_MHz": 8.27, "highest_NQR_line_MHz": 2.24}, "Co": {"Vzz_1e21_V_per_m2": 7.86, "asymmetry": 0.86, "Vzz_axis": "at 69° to its shortest bond (to O)", "isotope": "59Co", "quadrupole_coupling_size_MHz": 79.9, "highest_NQR_line_MHz": 15.7}, "P1": {"Vzz_1e21_V_per_m2": 6.66, "asymmetry": 0.29}, "P2": {"Vzz_1e21_V_per_m2": 3.92, "asymmetry": 0.24}, "O1": {"Vzz_1e21_V_per_m2": 9.11, "asymmetry": 0.38, "isotope": "17O", "quadrupole_coupling_size_MHz": 5.64, "highest_NQR_line_MHz": 1.65}, "O2": {"Vzz_1e21_V_per_m2": 13.2, "asymmetry": 0.45, "isotope": "17O", "quadrupole_coupling_size_MHz": 8.15, "highest_NQR_line_MHz": 2.36}, "O3": {"Vzz_1e21_V_per_m2": 8.98, "asymmetry": 0.69, "isotope": "17O", "quadrupole_coupling_size_MHz": 5.56, "highest_NQR_line_MHz": 1.55}, "O4": {"Vzz_1e21_V_per_m2": 8.86, "asymmetry": 0.37, "isotope": "17O", "quadrupole_coupling_size_MHz": 5.48, "highest_NQR_line_MHz": 1.6}, "O5": {"Vzz_1e21_V_per_m2": 9.52, "asymmetry": 0.2, "isotope": "17O", "quadrupole_coupling_size_MHz": 5.89, "highest_NQR_line_MHz": 1.75}, "O6": {"Vzz_1e21_V_per_m2": 8.37, "asymmetry": 0.77, "isotope": "17O", "quadrupole_coupling_size_MHz": 5.18, "highest_NQR_line_MHz": 1.42}, "O7": {"Vzz_1e21_V_per_m2": 8.71, "asymmetry": 0.53, "isotope": "17O", "quadrupole_coupling_size_MHz": 5.39, "highest_NQR_line_MHz": 1.54}}}, "structure": {"cell": {"a": 6.18, "b": 6.538, "c": 6.917, "alpha": 79.02, "beta": 64.9, "gamma": 80.34}, "sites": [["Mg", "2i", 0.2006, 0.1565, 0.3742], ["Co", "2i", 0.4094, 0.3156, 0.6962], ["P", "2i", 0.1409, 0.6322, 0.1973], ["P", "2i", 0.2644, 0.8269, 0.7463], ["O", "2i", 0.0961, 0.9258, 0.6392], ["O", "2i", 0.0958, 0.7606, 0.9896], ["O", "2i", 0.1144, 0.3386, 0.6258], ["O", "2i", 0.222, 0.4084, 0.1547], ["O", "2i", 0.3129, 0.7479, 0.2274], ["O", "2i", 0.4119, 0.6328, 0.6476], ["O", "2i", 0.4392, 0.976, 0.7311]], "relaxed_in": "r²SCAN+U (U = 2.3 eV on Co)", "starting_structure": "a calculated one from the Materials Project"}, "ground_state": {"method": "r²SCAN+U", "program": "dft", "energy_above_hull_meV_per_atom": 34, "magnetic_order": "antiferromagnetic"}, "notes_on_the_results": {"notes": ["By Löwdin's projections, Co's d orbitals hold 7.20 electrons, and dxy + dx²−y² − (dxz + dyz)/2 − dz² is +0.24, with z along the axis of Vzz. These counts move charge from anions to cations, so they compare only between sites with like neighbours, and to about 0.03 electron. A positive imbalance makes Vzz more positive, but uneven p orbitals, which aren't counted, often outweigh it.", "Where the asymmetry is near 1, Vzz's sign and axis say little.", "The remaining notes are on the crystal's structure and ground state.", "Another structure of this formula, one from the Materials Project in space group P-1 too but with its atoms arranged differently, lies 34 meV per atom below the crystal.", "The electrons with a U may settle in several states, and this is the lowest that a search found in this cell."]}, "run_times": {"this_property": ["r²SCAN+U single point with electric field gradients (44 atoms, 90 k-points, spin-polarised): 82 s on 16 vCPUs (AMD EPYC).", "r²SCAN+U single point (44 atoms, 90 k-points, spin-polarised): 97 s on 16 vCPUs (AMD EPYC).", "Together these used 48 vCPU-minutes."]}}